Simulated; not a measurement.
{"material": "amorphous SmTaO₄ on GaN", "family": "amorphous insulators on GaN and silicon carbide", "design": {"channel": "GaN", "host": "Ta", "guest": "Sm", "share": 0.5, "nitrogen": 0}, "what": "band alignment of amorphous SmTaO₄ on GaN(0001)", "method": "The line-up is the mean of 10 stacks in r²SCAN, and the insulator's edges are the median of 6 vibrating cells in dielectric-dependent PBE0. All were quenched with the learned potential PET-MAD. The channel's edges are HSE06's, with spin–orbit coupling. The code is our DFT code, but for the channel's lattice and spin–orbit shift and the permittivity, which are VASP's. The interfaces are abrupt, with no interlayer. A stack has a gap if r²SCAN gives it over 0.3 eV at its one k-point. The others are averaged in, and the barriers are unsound if they are the majority. The optical permittivity is from r²SCAN in VASP.", "check_against_measurements": {"summary": "Barriers for holes were compared with 18 photoemission values from three groups, mostly of simple oxides on GaN. A change of insulator within one group's values was 0.63 eV off, against 1.03 eV for predicting no change, but among the metal oxides alone it was hardly better than predicting no change. Barriers for electrons failed the same check (1.6 eV off, no better than no change), and oxynitrides, the interface's own dipole and the other properties are unchecked.", "properties": {"barrier for holes": {"bar": "missed, with an error in a change of 0.63 eV, where 0.5 was allowed and predicting no change gives 1.03", "least_change_taken_as_resolved": "0.65 eV"}}, "failed": {"barrier for electrons": "an error in a change of 1.63 eV, against a bar of 0.50 and 1.60 for predicting no change"}}, "caveats": ["The learned potential treated Sm as Y. DFT has Sm with its 4f shell in the core, so the edges leave out any 4f levels.", "The hybrid's gaps of these glasses can miss those of real films by about 2 eV either way. Silica's is 9.9 eV against a measured 8.9 (Afanas'ev and Stesmans, 2000), and MgO's barriers on GaN are 2.3 eV for holes and 0.1 for electrons, against a measured 1.2 and 2.8 (Supardan and colleagues, 2019)."], "caution": "Some of these results are doubtful; see the notes after them.", "against_photoemission": "This very pair wasn't compared. In the check's Ta₂O₅ on GaN, the insulator's conduction edge over the channel's valence edge is 0.78 eV above one group's measured value, and the barrier for holes is 0.44 eV above one group's measured value. This design may miss by another amount.", "percent_of_stacks_with_a_gap": 100.0, "channel_gap_ev": 3.154, "values": {"electron_barrier_ev": 1.673, "hole_barrier_ev": 0.926, "insulator_gap_ev": 5.753, "density_g_cm3": 7.445, "optical_permittivity": 3.973}, "standard_errors_of_sampling": {"electron_barrier_ev": 0.084, "hole_barrier_ev": 0.1, "insulator_gap_ev": 0.064, "density_g_cm3": 0.095, "optical_permittivity": 0.049}, "definitions": "The barrier for holes is the channel's valence edge less the insulator's, and that for electrons is the insulator's conduction edge less the channel's. By our own rule, the glass's valence edge passes over one filled level for every 20 anions, which in oxides usually puts it 0.2 to 0.7 eV under the highest, and with nitrogen can put it further. Its conduction edge passes over up to as many empty levels that are spread over fewer than ten atoms.", "notes_on_the_results": {"known_limit": "Against 12 measured cases on GaN and SiC, ten of this method's conduction edges were within about 0.8 eV, as often high as low. MgO's was about 3 eV too low, and that of an oxide of Al and Ti 1.5 eV too high. So a change in the barrier for electrons between insulators was no better than predicting none. Where our DFT code holds a lanthanide's 4f shell in the core, it uses pslibrary's PAW files with an added f projector. That projector was set by agreement with VASP, so a repeat in VASP isn't wholly independent. "}, "run_times": ["r²SCAN and HSE06 on the channel's crystal in our DFT code (4 atoms): 11 s on 16 vCPUs (Intel Xeon).", "melt, quench and vibrations of the glass with PET-MAD, 6 runs (96 atoms): 1,898 to 2,671 s each on 4 vCPUs (AMD EPYC, Intel Xeon).", "r²SCAN relaxation of the glass in our DFT code, 6 runs (96 atoms): 141 to 667 s each on 16 vCPUs (AMD EPYC, Intel Xeon).", "levels of the glass in our DFT code, once with HSE06 and twice with dielectric-dependent PBE0, 6 runs (96 atoms): 195 to 432 s each on 16 vCPUs (AMD EPYC, Intel Xeon).", "melt and quench of the insulator on the channel with PET-MAD, 10 runs (279 atoms): 646 to 1,479 s each on 16 vCPUs (AMD EPYC, Intel Xeon).", "r²SCAN relaxation of the stack in our DFT code, 10 runs (369 atoms): 610 to 1,834 s each on 16 vCPUs (AMD EPYC, Intel Xeon)."]}